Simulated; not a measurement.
{"material": "amorphous Ti₆₆Al₂₃Hf₁₁ oxide", "family": "amorphous high-κ oxides", "design": {"base": "Ti", "second": "Al", "second_percent": 23, "third": "Hf", "third_percent": 11, "fourth": null, "fourth_percent": 0, "nitrogen": 0}, "nominal_atomic_percent": {"Al": 7.97, "Hf": 3.81, "O": 65.34, "Ti": 22.88}, "method": "One cell of this glass, which learned potentials quenched from the melt and DFT then relaxed. One cell's values scatter about the glass's. Springs kept the hot anions from pairing. So fast a quench leaves more disorder than a real glass has, and the composition may really crystallise or unmix. VASP then calculated the cells in r²SCAN+rVV10 at one k-point, without spin. A cell counts as relaxed if no force is over 0.15 eV/Å. A learned potential proposes how the ions follow a strain or a field, and directions in which it slides are pinned. That can leave one cell's modulus a fifth too high. The moduli are Voigt's averages, an upper bound. Neighbours are counted within 1.32 times the cation's usual distance to its three nearest anions, and their means are over the cations. The mean bond length averages each kind of bond's median. The formation energy is from the elements' crystals and molecules, whose runs had their own cutoff and k-meshes, with no correction. The electrons' responses are plain r²SCAN's. The spectrum is of independent electrons on a finer mesh, with the empty bands raised by HSE06's shift. Tauc's line is fitted where α is 30,000 to 200,000 per cm, and no gap is given where it ends well below the cells' lowest transitions. The index is at 633 nm, from ε∞ in a finite field, with that spectrum's dispersion.", "check_against_measurements": {"summary": "Against measurements on dense films and bulk glasses of oxides and oxynitrides, this method's mean error, and its root-mean-square error in a change, were: density 1% low and 5% (45 cases); Young's modulus 18% low and 21% (29 cases); index 1% high and 3% (34 cases); dielectric constant κ 3% low and 37% (76 cases); Tauc gap 13% low and 23% (31 cases, and 1 with no value). Over amorphous materials of all sorts, they were 1% high and 2% for 50 bond lengths, and 1% high and 13% for 53 coordination numbers. No formation energy or thermal conductivity was compared.", "properties": {"density": {"bar": "met", "least_change_taken_as_resolved": "12%"}, "Young's modulus": {"bar": "missed, with an error in a change of 21% (23% among films), against a bar of 11% and 64% for predicting no change", "least_change_taken_as_resolved": "26%"}, "refractive index": {"bar": "missed, with an error in a change of 4.1% among films, against a bar of 3.5% and 19% for predicting no change", "least_change_taken_as_resolved": "7%"}, "dielectric constant κ": {"bar": "missed, with an error in a change of 37% (45% among films), against a bar of 15% and 90% for predicting no change", "least_change_taken_as_resolved": "57%"}, "Tauc gap": {"bar": "missed, with an error in a change of 23%, against a bar of 9% and 39% for predicting no change", "least_change_taken_as_resolved": "26%"}, "mean bond length": {"bar": "missed, with an error in a change of 2.7% among films, against a bar of 2% and 22% for predicting no change", "least_change_taken_as_resolved": "4%"}, "mean coordination number": {"bar": "missed, with an error in a change of 13% (15% among films), against a bar of 10% and 69% for predicting no change", "least_change_taken_as_resolved": "17%"}}}, "atoms_in_the_cell": {"Al": 8, "Hf": 4, "O": 66, "Ti": 23}, "density_g_per_cm3": 4.584, "youngs_modulus_gpa": 141.767, "mean_coordination": 5.657, "mean_bond_length_angstrom": 1.938, "formation_energy_ev_per_atom": -3.325, "static_dielectric_constant": 22.835, "refractive_index": 2.264, "tauc_gap_ev": 3.934, "bulk_modulus_gpa": 117.502, "shear_modulus_gpa": 54.571, "electronic_dielectric_constant": 4.863, "hse06_gap_between_levels_at_gamma_ev": 4.029, "failures": [], "structure_from_the_learned_potential": {"cubic_cell_side_angstrom": 10.386, "positions_angstrom": {"Al": [[10.295, 6.616, 2.933], [0.589, 7.52, 6.148], [8.489, 2.378, 8.032], [5.283, 7.344, 0.813], [10.147, 4.655, 7.888], [1.792, 10.236, 7.451], [4.833, 5.57, 6.137], [1.836, 5.225, 5.452]], "Hf": [[8.992, 7.212, 0.165], [3.405, 6.999, 3.512], [9.443, 3.877, 0.742], [6.614, 5.637, 3.101]], "O": [[9.027, 3.703, 9.189], [2.522, 5.296, 9.976], [4.63, 6.999, 7.206], [1.355, 3.477, 5.277], [9.364, 8.028, 2.199], [3.325, 3.207, 2.393], [2.085, 9.288, 3.208], [8.785, 0.847, 9.099], [4.065, 2.799, 5.312], [3.586, 0.745, 3.847], [0.308, 5.606, 6.398], [0.464, 2.153, 10.156], [7.161, 7.748, 3.808], [5.119, 6.085, 9.773], [9.084, 3.675, 6.799], [9.44, 8.059, 6.943], [3.518, 2.962, 10.091], [5.721, 3.585, 0.327], [3.163, 10.247, 1.085], [4.599, 5.822, 1.868], [8.048, 5.359, 4.524], [9.643, 5.799, 1.387], [6.693, 2.329, 8.06], [5.04, 6.013, 4.426], [5.976, 3.618, 3.222], [1.76, 7.436, 7.722], [7.159, 9.234, 8.301], [7.66, 4.356, 1.68], [9.978, 7.35, 4.596], [0.304, 10.315, 1.334], [2.201, 6.98, 5.283], [1.143, 1.853, 3.172], [10.287, 0.149, 4.356], [7.924, 9.471, 5.647], [2.814, 8.068, 10.339], [1.558, 9.208, 5.946], [8.145, 0.11, 3.138], [1.571, 7.103, 2.269], [5.373, 8.523, 9.805], [0.415, 8.192, 10.288], [3.223, 4.846, 6.511], [4.137, 8.512, 4.843], [7.641, 6.665, 9.181], [4.223, 2.488, 7.764], [1.339, 3.593, 8.087], [8.233, 9.149, 0.34], [8.939, 2.503, 4.28], [2.048, 1.191, 6.312], [6.832, 1.499, 0.159], [6.033, 4.36, 6.447], [6.948, 7.024, 1.453], [1.06, 3.945, 1.266], [10.34, 5.909, 9.205], [6.147, 9.646, 1.539], [3.511, 9.524, 7.653], [0.141, 9.995, 8.062], [5.43, 1.377, 2.334], [2.031, 0.293, 9.236], [8.819, 2.17, 1.664], [8.769, 1.146, 6.672], [2.589, 5.119, 3.79], [4.932, 0.517, 9.549], [6.434, 1.541, 5.207], [4.344, 8.2, 2.157], [7.036, 6.985, 6.622], [0.085, 4.871, 3.589]], "Ti": [[9.938, 1.019, 2.706], [7.701, 8.812, 2.37], [1.857, 3.456, 9.89], [8.748, 9.762, 7.412], [3.394, 8.14, 6.386], [3.567, 9.672, 9.576], [4.283, 4.857, 0.326], [8.206, 7.582, 5.394], [6.811, 2.658, 1.683], [4.33, 10.114, 2.445], [1.554, 6.891, 9.379], [9.36, 4.123, 4.979], [6.747, 10.044, 10.143], [0.071, 0.438, 9.829], [8.067, 0.868, 4.949], [1.63, 3.69, 3.043], [5.328, 2.272, 9.391], [5.611, 2.673, 6.474], [2.602, 2.953, 6.606], [1.645, 8.802, 1.419], [1.716, 0.163, 4.518], [6.338, 7.431, 8.289], [4.478, 2.48, 3.518]]}}, "structure_relaxed_by_dft": {"cubic_cell_side_angstrom": 10.379, "positions_angstrom": {"Al": [[10.298, 6.605, 2.917], [0.595, 7.518, 6.143], [8.475, 2.38, 8.028], [5.285, 7.347, 0.803], [10.152, 4.651, 7.876], [1.783, 10.234, 7.467], [4.84, 5.578, 6.123], [1.841, 5.223, 5.443]], "Hf": [[8.995, 7.201, 0.145], [3.41, 6.989, 3.502], [9.439, 3.869, 0.743], [6.615, 5.637, 3.081]], "O": [[9.03, 3.698, 9.179], [2.491, 5.277, 10.014], [4.614, 7.012, 7.176], [1.365, 3.478, 5.26], [9.39, 8.027, 2.169], [3.328, 3.174, 2.428], [1.996, 9.292, 3.216], [8.714, 0.831, 9.097], [4.066, 2.785, 5.321], [3.594, 0.718, 3.844], [0.322, 5.609, 6.39], [0.432, 2.132, 10.116], [7.184, 7.738, 3.778], [5.093, 6.078, 9.76], [9.093, 3.665, 6.787], [9.429, 8.054, 6.929], [3.502, 2.936, 10.104], [5.688, 3.588, 0.356], [3.193, 10.229, 1.112], [4.615, 5.827, 1.862], [8.043, 5.35, 4.509], [9.655, 5.789, 1.372], [6.681, 2.353, 8.072], [5.049, 6.031, 4.417], [5.975, 3.625, 3.225], [1.75, 7.442, 7.721], [7.117, 9.246, 8.261], [7.663, 4.353, 1.671], [9.979, 7.339, 4.58], [0.305, 10.319, 1.342], [2.219, 6.981, 5.274], [1.161, 1.801, 3.21], [10.239, 0.167, 4.405], [7.902, 9.46, 5.636], [2.828, 8.051, 10.334], [1.549, 9.205, 5.96], [8.145, 0.104, 3.128], [1.582, 7.095, 2.257], [5.376, 8.515, 9.787], [0.42, 8.195, 10.267], [3.233, 4.84, 6.493], [4.124, 8.548, 4.81], [7.623, 6.673, 9.154], [4.213, 2.508, 7.769], [1.352, 3.6, 8.087], [8.261, 9.148, 0.307], [8.928, 2.499, 4.266], [2.042, 1.199, 6.324], [6.819, 1.519, 0.181], [6.036, 4.365, 6.436], [6.962, 7.018, 1.422], [1.049, 3.877, 1.297], [10.326, 5.915, 9.183], [6.172, 9.622, 1.503], [3.493, 9.524, 7.664], [0.117, 10.023, 8.049], [5.475, 1.354, 2.37], [2.01, 0.253, 9.267], [8.825, 2.165, 1.677], [8.737, 1.153, 6.669], [2.589, 5.118, 3.778], [4.947, 0.515, 9.511], [6.423, 1.549, 5.2], [4.349, 8.197, 2.152], [7.019, 6.98, 6.597], [0.085, 4.86, 3.579]], "Ti": [[9.919, 1.018, 2.726], [7.718, 8.802, 2.346], [1.842, 3.432, 9.901], [8.717, 9.757, 7.393], [3.393, 8.176, 6.361], [3.575, 9.664, 9.593], [4.259, 4.862, 0.332], [8.209, 7.564, 5.383], [6.811, 2.666, 1.7], [4.385, 10.1, 2.462], [1.561, 6.894, 9.379], [9.354, 4.119, 4.969], [6.774, 10.059, 10.101], [0.024, 0.41, 9.828], [8.062, 0.86, 4.943], [1.643, 3.66, 3.084], [5.315, 2.285, 9.397], [5.621, 2.677, 6.478], [2.62, 2.952, 6.619], [1.627, 8.813, 1.436], [1.692, 0.189, 4.52], [6.318, 7.432, 8.274], [4.498, 2.448, 3.542]]}}, "run_times": ["melt and quench on the learned potential PET-MAD-S 1.6 (with VASP's single points, to correct its pressure), 6 runs (98 to 101 atoms): 3,634 to 3,937 s each on 4 vCPUs (Intel Xeon).", "r²SCAN+rVV10 relaxation in VASP, 6 runs (98 to 101 atoms): 528 to 5,653 s each on 16 vCPUs (AMD EPYC).", "r²SCAN response to a field in VASP, 4 runs (101 atoms): 1,757 to 2,026 s each on 16 vCPUs (AMD EPYC).", "r²SCAN+rVV10 force constants in VASP, 4 runs (101 atoms): 788 to 1,023 s each on 16 vCPUs (AMD EPYC).", "r²SCAN+rVV10 elastic constants in VASP, 5 runs (98 to 101 atoms): 1,145 to 2,844 s each on 16 vCPUs (AMD EPYC).", "HSE06 levels in VASP, 4 runs (101 atoms): 267 to 495 s each on 16 vCPUs (AMD EPYC).", "r²SCAN optical spectrum in VASP, 4 runs (101 atoms): 566 to 852 s each on 16 vCPUs (AMD EPYC).", "r²SCAN+rVV10 elastic constants in VASP, with no result: 3,229 s on 16 vCPUs (AMD EPYC)."]}